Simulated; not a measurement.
{"formula": "Ag2InSe2S", "space_group": "Cc", "property": "relaxed structure and formation energy", "method": {"name": "r²SCAN+rVV10", "program": "dft"}, "notes": ["A learned potential took the relaxation's first steps, and DFT finished it. No distortion of lower symmetry was looked for, except any that an order of spins or orbitals brings, so the crystal may be unstable against one.", "The hull is built from a list of measured and predicted phases of these elements, in the same method. Most of those were relaxed by a learned potential and then loosely by DFT, which in a few left the potential's cell as it was.", "In our tests the cohesive energies of 22 transition metals missed by 0.4 eV per atom on average, and a compound carries its elements' errors in proportion.", "The states at the Fermi level are averaged over about 0.1 eV.", "A label such as Ag1 counts that element's sites, in the structure's order.", "The formation energy is relative to fcc Ag, fcc In, trigonal Se and orthorhombic S₈.", "Our list of phases has no other structure of this formula, so none was compared."], "values": {"formation_energy_eV_per_atom": -0.301, "energy_above_hull_meV_per_atom": 87, "cohesive_energy_eV_per_atom": 3.21, "band_gap_eV": 0.0, "states_at_fermi_level_per_eV_per_atom": 0.53, "unenhanced_sommerfeld_coefficient_mJ_per_K2_per_mol_of_atoms": 1.25, "density_g_per_cm3": 5.62, "volume_Å3_per_atom": 25.64, "magnetic_order": "none", "dimensions_of_bonding": 3, "is_polar": true, "nearest_neighbours_Å": {"Ag–S": 2.45, "In–S": 2.46, "Ag–Se": 2.56, "In–Se": 2.58}, "neighbours": {"Ag1": "1 S at 2.45 Å and 3 Se (1 at 2.56, 1 at 2.57 and 1 at 2.68 Å) [AgSSe₃ tetrahedron, angles 103 to 118°]", "Ag2": "2 S at 2.46 and 2.47 Å and 2 Se at 2.60 and 2.64 Å [AgS₂Se₂ tetrahedron, angles 105 to 118°]", "In": "1 S at 2.46 Å and 3 Se (1 at 2.58, 1 at 2.61 and 1 at 2.62 Å) [InSSe₃ tetrahedron, angles 105 to 112°]", "Se1": "2 In at 2.61 and 2.62 Å and 2 Ag at 2.64 and 2.68 Å", "Se2": "3 Ag (1 at 2.56, 1 at 2.57 and 1 at 2.60 Å) and 1 In at 2.58 Å", "S": "3 Ag (1 at 2.45, 1 at 2.46 and 1 at 2.47 Å) and 1 In at 2.46 Å"}, "shortest_distances_of_other_pairs_Å": {"Ag–Ag": 3.85, "Ag–In": 3.95}, "lowest_mixture_of_other_formulas": [{"formula": "Ag2Se", "space_group": "P2_12_12_1", "share_of_atoms": 0.292, "formation_energy_eV_per_atom": -0.125, "structure_is_from": "the Materials Project"}, {"formula": "AgIn5S8", "space_group": "F-43m", "share_of_atoms": 0.292, "formation_energy_eV_per_atom": -0.731, "structure_is_from": "the Materials Project"}, {"formula": "AgInSe2", "space_group": "I-42d", "share_of_atoms": 0.25, "formation_energy_eV_per_atom": -0.499, "structure_is_from": "the Materials Project"}, {"formula": "AgSe2", "space_group": "Pa-3", "share_of_atoms": 0.167, "formation_energy_eV_per_atom": -0.088, "structure_is_by_analogy": true}], "energy_above_that_mixture_meV_per_atom": 87}, "structure": {"cell": {"a": 7.18, "b": 12.631, "c": 7.114, "beta": 107.46}, "sites": [["Ag", "4a", 0, 0.0909, 0], ["Ag", "4a", 0.0368, 0.2509, 0.4857], ["In", "4a", 0.0272, 0.4129, 0.0078], ["Se", "4a", 0.3911, 0.0851, 0.1237], ["Se", "4a", 0.4034, 0.4144, 0.122], ["S", "4a", 0.3965, 0.2458, 0.6248]], "relaxed_in": "r²SCAN+rVV10", "before_relaxation": {"source": "a calculated one from the Open Quantum Materials Database", "space_group": "Cc", "cell": {"a": 7.371, "b": 12.732, "c": 7.281, "beta": 108.99}, "sites": [["Ag", "4a", 0, 0.0884, 0], ["Ag", "4a", 0.031, 0.2515, 0.4841], ["In", "4a", 0.022, 0.4111, 0.0082], ["Se", "4a", 0.3874, 0.085, 0.1218], ["Se", "4a", 0.398, 0.413, 0.1217], ["S", "4a", 0.3913, 0.2484, 0.6214]]}}, "notes_on_the_results": {"notes": ["Through its 3 Se and 1 S, Ag1 shares corners with 7 Ag (Ag–S/Se–Ag 103 to 114°) and 5 In. Through its 2 Se and 2 S, Ag2 shares corners with 7 Ag (Ag–S/Se–Ag 103 to 118°) and 5 In. Through its 3 Se and 1 S, In shares corners with 10 Ag and 2 In (In–Se–In 106°).", "No lower state came from starting with parallel or opposed spins."], "on_the_method": {"known_error": "On compounds with a large volume per atom in our tests, it missed measured formation enthalpies by 0.06 eV per atom and volumes by 1.7% on average. Its competing phases and elements may have used any of our builds. Put on one zero, their energies agreed within 0.13 meV per atom in nine of ten, but about one magnetic run in fifty ended in another state."}}, "run_times": {"relaxation_and_ground_state": ["The learned potential PET-MAD, first guess at the structure, which DFT may not use (12 atoms): 17 s on 4 vCPUs (AMD EPYC).", "r²SCAN+rVV10 single point (12 atoms, 30 k-points, spin-polarised): 33 s on 4 vCPUs (AMD EPYC).", "r²SCAN+rVV10 single point, 11 runs: from 9 s (12 atoms, 5×5×5 k-mesh, light settings) to 31 s (12 atoms, 5×5×5 k-mesh, spin-polarised, light settings) on 16 vCPUs (AMD EPYC), summing to 3.7 min.", "r²SCAN+rVV10 relaxation (12 atoms, 135 k-points, 5 steps): 30 s on 16 vCPUs (AMD EPYC).", "r²SCAN+rVV10 single point with band energies (12 atoms, 160 k-points, bands at 241 k-points): 40 s on 16 vCPUs (AMD EPYC).", "Together these used 81 vCPU-minutes."]}}